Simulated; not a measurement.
{"property": "capture of carriers at a defect's level", "host": "monoclinic HfO₂", "formula": "HfO2", "space_group": "P2_1/c", "defect": "Ba on a site of Hf next to N on a site of O", "symbol": "Ba_Hf–N_O", "level": "(+3/+2)", "series": ["Capture at the levels of Ba_Hf–N_O in monoclinic HfO₂", "Capture at the (+3/+2) level of Ba_Hf in monoclinic HfO₂, alone and with a neighbouring defect", "Capture at the (+3/+2) level of N_O in monoclinic HfO₂, alone and with a neighbouring defect"], "method": "Every value is calculated by DFT, and not measured, in our plane-wave PAW DFT code. Each is under its method's name: the screened hybrid HSE06; DD-r²SCAN, which is r²SCAN with a share of 1/ε∞ = 0.22 of unscreened exact exchange; the middle-range hybrid HISS; or plain r²SCAN, whose gap is too narrow. The cell has 144 sites, on r²SCAN's lattice, with one mean-value k-point and smooth cutoffs centred on 510 eV (HSE06 and HISS) and 540 eV (DD-r²SCAN and r²SCAN). Each charge's start came from a search of many sites, shapes and spins in r²SCAN and HSE06, on an earlier build. HSE06 relaxed those starts. To find two states that a downhill path joins, one charge's structure is then given the other charge and relaxed. Each method relaxed both states at those spins, and followed each along the line through the minima, with closed shells kept unpolarised. Lower electronic states were searched for at both minima's structures, and not at the other points. The points take a looser SCF tolerance than the default, which moved a test's energy by under 0.2 meV. Where the carrier leaves its orbital on the defect, the difference of the two curves is extended as a straight line. Levels have Kumagai and Oba's correction (Phys. Rev. B 89, 195205), and count from that method's own band edges. The ions beyond the cell are added, as a second vibration that a point charge displaces, to the relaxation energies, Huang–Rhys factors, light, barriers and cross-sections. Cross-sections follow Alkauskas, Yan and Van de Walle (Phys. Rev. B 90, 075202), on each method's anharmonic curves. All take HSE06's electron–phonon coupling with the bands within 26 meV of the edge, uncorrected for the cell's charge, and a point charge's Sommerfeld factor at HSE06's harmonic mean mass. That analysis is by our own code. There is no spin–orbit coupling, dispersion term, vibrational entropy or narrowing of the gap by vibrations.", "lab_check": {"result": "This kind missed most of the marks that were set before it was compared with measurements. Only its levels passed. The figures are HSE06's, mostly for Si, Ge and GaN, and no gate oxide or silicon nitride was checked.", "levels": "Passed in HSE06 and DD-r²SCAN, and missed in the other two. 55 of 57 were found, and missed by 0.13 eV on average (10% of the gap), and by up to 0.67. DD-r²SCAN's missed by 0.13, HISS's by 0.18 and r²SCAN's by 0.28. Differences within a host missed by 0.14 eV, which is 90% of their mean size, though those over 0.2 eV had the right sign in 93% of pairs. The only three in oxides (Ga₂O₃ and ZnO) were all about 0.4 eV too shallow (34 to 71% of their depth). HSE06's gaps of GaN and AlN are 8% too narrow, and the other hybrids' 5 to 16% too wide. Oxides' gaps may be further off.", "relaxation_energies": "Missed. 20 were too large by 0.17 eV on average (53% of the measured mean), as an offset and not a factor, and the other hybrids' were larger still. In GaN about 0.07 eV of that comes from how the measured ones are defined. Changes within a host were good to 28%, and those over 0.1 eV had the right sign in 96% of pairs. Ten phonon energies were 37% too low, largely as they leave out the ions beyond the cell.", "light": "Missed. All 16 energies were too low, by 0.45 eV on average (17%; DD-r²SCAN's missed by 12% and HISS's by 11%) and by up to 1.3 in ZnO, though changes over 0.2 eV within a host all had the right sign. Ten widths in GaN were within 11% on average, but their order was unreliable.", "cross_sections": "Missed badly. 30 of 44 got a value. The 16 that release under three times their relaxation energy were off by a median factor of 10, and by up to 10⁵. The other 14 were off by a median factor of about 6,000, and by up to 10¹⁰ or more, nearly all too low, as were all 7 at attractive centres.", "barriers": "Missed. The cross-sections' own had a value for only 11, which missed by 0.02 eV on average, or as much as their size. Of the 16 classical barriers on the curves, 8 were under 0.1 eV, and the rest were 0.12 to 2.3 eV. So a high barrier or a small cross-section here doesn't show that the real capture is slow."}, "known_error": "A random sample, of 69 levels of 25 defects, was repeated in HSE06 in a cell about twice as large, at one k-point. In gaps over 2 eV the levels moved by 0.3% of the gap on average, the relaxation energies by 1.5% of their mean and the barriers by 5% of theirs. In narrower gaps those were 1.3%, 7% and 27%, the last mostly in a few cases. Cross-sections typically moved under twofold, but at worst by over 10⁵ (in Ge). By the later, fuller set of those repeats, about one in nine distances between the minima, and one in seven Huang–Rhys factors, moved by 10% or more. Searching 26 crossings in all coordinates changed their barriers by about 20% of their mean, and lowered 5 by over 0.1 eV. In a small cell, VASP's HSE06 repeated 172 sums of the two relaxation energies to 0.3% of their mean in the wider gaps, and to 0.5% in the narrower. In one more it ended in another electronic state, and was 55% higher. A barrier that rests on an extended curve is rough. Searching 61 defects again, with three times the random moves, found a lower state at 7 of their 183 stable charges (4%).", "definitions": "Q is the mass-weighted distance along the straight line from the higher charge's minimum (x = 0) to the lower's (x = 1). A charge's relaxation energy is its energy at the other's structure above its own minimum. Its phonon energy is from the cell's curvature along Q about that minimum, and its Huang–Rhys factor counts the phonons in its relaxation. A barrier on the curves is the least classical energy at which the two states meet, with the carrier at its band's edge. Tunnelling or a crossing off the line can make a real activation energy far lower, and a repulsive centre's field adds to it. Marcus's is (released − λ)²/4λ, for the mean relaxation energy λ, where the two are within twofold. A capture is inverted if it releases more than the final charge's relaxation energy. Light's energies are vertical ones, between the level and that band's edge. They're given where they lie in the gap and both charges keep the carrier on the defect, and don't show that it glows. A width is at half height, for a Gaussian. It takes one vibration along the line for all those in the cell, and so is narrower than they would give wherever soft and stiff ones both take part. A cross-section is for direct capture by many phonons alone, into one final structure, and is the coefficient over √(3kT/m), with the density-of-states mass. It leaves out capture through excited or hydrogen-like states, other vibrations, Auger capture and light, so a real one can be far larger. The carrier is taken to be in its band, though many oxides trap holes by themselves. A host's atom between the sites, with an empty site beside it, has sometimes just swung aside by about 1 Å, with its bonds whole. A small v is a vacancy.", "notes_with_values_in_HSE06_unless_they_name_another_method": ["In this host HSE06 traps a hole with no defect, about 0.11 eV from its band's edge. So a defect binds one only by as much as its level is deeper than that.", "Some of these results are doubtful; see the notes after them."], "band_gap_eV": {"HSE06": 5.72, "DD-r²SCAN": 6.58, "HISS": 6.58, "r²SCAN": 4.59}, "level_above_valence_band_eV": {"HSE06": 1.26, "DD-r²SCAN": 1.54, "HISS": 1.64, "r²SCAN": 0.54}, "distance_between_the_minima_u½Å": {"HSE06": 2.92, "DD-r²SCAN": 2.82, "HISS": 2.84, "r²SCAN": 2.91}, "longest_move_of_an_atom_Å": {"HSE06": 0.2, "DD-r²SCAN": 0.17, "HISS": 0.15, "r²SCAN": 0.24}, "part_of_each_relaxation_energy_from_ions_beyond_the_cell_eV": 0.28, "states": [{"charge": 3, "net_spin_μB": 0, "structure_in_HSE06": "One Ba lies 0.96 Å from a 7-fold site of Hf, with 9 O at 2.27 to 3.18 Å and 1 N at 2.81 Å. One N lies between the sites, with 2 O at 1.23 to 1.25 Å, 2 Hf at 2.26 to 2.91 Å and 1 Ba at 2.81 Å. A 3-fold site of O is empty, 1.26 Å from the Ba and 3.14 Å from the N. Those two atoms are 2.81 Å apart.", "relaxation_energy_eV": {"HSE06": 1.38, "DD-r²SCAN": 1.42, "HISS": 1.52, "r²SCAN": 1.11}, "phonon_energy_meV": {"HSE06": 34, "DD-r²SCAN": 36, "HISS": 37, "r²SCAN": 31}, "Huang_Rhys_factor": {"HSE06": 35.0, "DD-r²SCAN": 35.0, "HISS": 37.0, "r²SCAN": 30.0}}, {"charge": 2, "net_spin_μB": 1, "structure_in_HSE06": "One N lies between the sites, with 2 O at 1.33 to 1.35 Å, 2 Hf at 2.26 to 2.67 Å and 1 Ba at 2.84 Å. A 3-fold site of O is empty, 1.31 Å from the Ba and 3.19 Å from the N. Those two atoms are 2.84 Å apart.", "relaxation_energy_eV": {"HSE06": 1.45, "DD-r²SCAN": 1.49, "HISS": 1.55, "r²SCAN": 1.32}, "phonon_energy_meV": {"HSE06": 34, "DD-r²SCAN": 35, "HISS": 36, "r²SCAN": 32}, "Huang_Rhys_factor": {"HSE06": 38.0, "DD-r²SCAN": 38.0, "HISS": 39.0, "r²SCAN": 36.0}}], "electron_capture": {"reaction": "Ba_Hf–N_O(+3) + e⁻ → Ba_Hf–N_O(+2)", "centre": "attractive", "energy_released_eV": {"HSE06": 4.46, "DD-r²SCAN": 5.04, "HISS": 4.94, "r²SCAN": 4.04}, "barrier_rests_on_an_extended_curve_in": "DD-r²SCAN", "barrier_on_the_curves_eV": {"DD-r²SCAN": "over 2.5"}, "Marcus's_barrier_eV": {"HSE06": 1.64, "DD-r²SCAN": 2.21, "HISS": 1.88, "r²SCAN": 1.64}, "emitted_light_eV": {"HSE06": 3.01, "DD-r²SCAN": 3.55, "HISS": 3.38, "r²SCAN": 2.72}, "its_width_at_0_K_eV": {"HSE06": 0.58, "DD-r²SCAN": 0.6, "HISS": 0.62, "r²SCAN": 0.56}, "absorbed_light_that_frees_the_carrier_eV": {"DD-r²SCAN": 6.47, "HISS": 6.46}, "doubts_on_the_cross_section": "In HSE06 the capture releases over three times its relaxation energy, where one vibration gives far too little, and other routes usually take over. An attractive centre often captures much faster through its hydrogen-like states.", "direct_multiphonon_cross_section_at_300_K_cm²": {"HSE06": "under 1e-24", "DD-r²SCAN": "under 1e-24", "HISS": "under 1e-24", "r²SCAN": "under 1e-24"}, "in_HSE06": {"coupling_eV_per_u½Å": 0.021, "coupling_taken_at": "Ba_Hf–N_O(+2)", "Sommerfeld_factor_at_300_K": 31.0}}, "hole_capture": {"reaction": "Ba_Hf–N_O(+2) + h⁺ → Ba_Hf–N_O(+3)", "centre": "repulsive", "energy_released_eV": {"HSE06": 1.26, "DD-r²SCAN": 1.54, "HISS": 1.64, "r²SCAN": 0.54}, "barrier_on_the_curves_eV": {"HSE06": 0.0, "DD-r²SCAN": 0.0, "HISS": 0.0, "r²SCAN": 0.09}, "Marcus's_barrier_eV": {"HSE06": 0.0, "DD-r²SCAN": 0.0, "HISS": 0.0, "r²SCAN": 0.09}, "emitted_light_eV": {"DD-r²SCAN": 0.11, "HISS": 0.12}, "absorbed_light_that_frees_the_carrier_eV": {"HSE06": 2.71, "DD-r²SCAN": 3.03, "HISS": 3.19, "r²SCAN": 1.87}, "doubts_on_the_cross_section": "A point charge overstates the repulsion of so heavy or weakly screened a carrier.", "direct_multiphonon_cross_section_at_300_K_cm²": {"HSE06": 2.4e-20, "DD-r²SCAN": 2.4e-20, "HISS": 2.3e-20, "r²SCAN": 9.3e-22}, "its_range_among_the_hybrids_in_decades": 0.0, "in_HSE06": {"coupling_eV_per_u½Å": 0.012, "coupling_taken_at": "Ba_Hf–N_O(+3)", "Sommerfeld_factor_at_300_K": 6.9e-06, "coefficient_at_300_K_cm³_per_s": 1.6e-13, "cross_section_cm²": {"150 K": 7.5e-22, "450 K": 1.1e-19}, "its_activation_energy_near_300_K_eV": 0.11}}, "agreement_between_methods": {"the_level_lies": {"in the gap's lower half": "HSE06, DD-r²SCAN, HISS and r²SCAN"}, "the_lower_barrier_on_the_curves_is": {"the hole's": "HSE06, DD-r²SCAN, HISS and r²SCAN"}, "the_electron's_capture_is": {"inverted": "HSE06, DD-r²SCAN, HISS and r²SCAN"}, "the_hole's_capture_is": {"not inverted": "HSE06 and r²SCAN", "inverted": "DD-r²SCAN and HISS"}, "range_of_λ_among_the_hybrids_as_percent_of_its_mean": 9}, "atoms_in_HSE06": {"orbital_that_takes_the_carrier": "By Löwdin's projections at x = 0.5 and one k-point, which can make like atoms differ, it has 48% on N1 (mostly p), 17% on O2 (mostly p) and 16% on O1 (mostly p), and 1% on the half of the atoms that is furthest from the defect.", "bonds_and_near_distances_that_change_most_Å_from_+3_to_+2": ["Hf4–N1 2.908 → 2.669", "Hf5–O1 2.700 → 2.532", "Hf4–O1 2.230 → 2.123", "O2–N1 1.251 → 1.352", "Hf1–O2 2.365 → 2.268", "O1–N1 1.234 → 1.326"], "columns": "atom | place at x = 0, in Å from the defect's middle | move to x = 1, in Å | moments at x = 0 and 1, in μB | Bader charges likewise", "nearest_atoms": ["Ba1 | -0.43 -0.74 -0.52 | -0.04 0.06 0.00 | 0.00 0.01 | 1.56 1.56", "N1 | -0.28 1.82 0.62 | 0.16 0.11 -0.05 | 0.00 0.54 | 0.56 0.21", "O1 | 0.14 1.69 -0.53 | 0.07 -0.03 -0.16 | 0.00 0.15 | -0.72 -0.85", "O2 | 0.04 0.92 1.43 | -0.02 -0.04 -0.02 | 0.00 0.15 | -0.73 -0.88", "O3 | 2.74 -1.57 0.67 | -0.04 0.02 0.01 | 0.00 0.00 | -1.42 -1.42", "Hf1 | -1.63 2.31 2.36 | 0.07 -0.05 -0.08 | 0.00 0.02 | 2.75 2.76", "O4 | -1.88 -1.70 -1.98 | -0.01 -0.01 -0.01 | 0.00 0.00 | -1.37 -1.38", "Hf2 | 2.07 -2.85 -0.96 | -0.02 0.01 0.01 | 0.00 0.00 | 2.72 2.72", "O5 | -2.60 1.19 0.78 | -0.05 -0.01 -0.02 | 0.00 0.01 | -1.36 -1.38", "Hf3 | 1.71 -0.45 2.00 | -0.06 0.05 -0.01 | 0.00 0.01 | 2.69 2.71", "O6 | -2.23 -1.69 0.85 | -0.02 -0.01 0.01 | 0.00 0.00 | -1.39 -1.39", "O7 | 0.20 3.32 2.59 | 0.01 0.04 0.03 | 0.00 0.01 | -1.35 -1.35", "O8 | 1.04 -1.80 -2.49 | 0.00 0.00 0.00 | 0.00 0.00 | -1.39 -1.39", "O9 | 0.24 -1.75 2.31 | -0.01 -0.03 0.03 | 0.00 0.00 | -1.37 -1.38", "Hf4 | 2.10 2.72 -0.79 | -0.05 -0.01 0.02 | 0.00 0.03 | 2.74 2.75", "Hf5 | -0.66 2.21 -3.06 | 0.01 -0.01 0.04 | 0.00 0.01 | 2.76 2.77"]}, "curves_in_HSE06": {"columns": "x | Q in u½Å | the cell's energy in eV above its own minimum, of Ba_Hf–N_O(+3) | of Ba_Hf–N_O(+2). Brackets mark a point that the curve leaves out, as one charge's electrons are changing their state there or before it, and a dash one that wasn't obtained.", "points": ["-1.46 | -4.26 | 2.598 | (6.377)", "-1.07 | -3.13 | 1.399 | 4.690", "-0.70 | -2.05 | 0.602 | 3.261", "0.00 | 0.00 | 0.000 | 1.163", "0.25 | 0.73 | 0.074 | 0.658", "0.50 | 1.46 | 0.289 | 0.293", "0.75 | 2.19 | 0.635 | 0.073", "1.00 | 2.92 | 1.093 | 0.000", "1.35 | 3.93 | 1.865 | 0.138", "1.72 | 5.03 | (2.775) | 0.593", "2.12 | 6.19 | (3.660) | 1.386", "2.55 | 7.45 | – | 2.568"]}, "host_crystal": {"primitive_cell_Å": ["5.1136 0.0000 -0.0068", "0.0000 5.1816 0.0000", "-0.8647 0.0000 5.2237"], "supercell_matrix": [[-1, 2, -1], [1, 2, 1], [2, -1, -1]], "nearest_image_Å": 12.4, "means_over_directions_in_r²SCAN": {"optical_permittivity": 4.55, "static_permittivity": 17.6, "mean_longitudinal_optical_phonon_meV": 83}, "masses_of_one_band_and_valley_in_HSE06": {"electron": {"density_of_states": 1.6, "harmonic_mean": 1.3}, "hole": {"density_of_states": 3.1, "harmonic_mean": 2.7}}}, "notes_on_the_results": {"notes_with_values_in_HSE06_unless_they_name_another_method": ["In Ba_Hf–N_O(+3), N has left its site.", "In Ba_Hf–N_O(+2), N has left its site."]}, "run_times": ["HSE06 relaxation and search for lower electronic states in our DFT code, 3 runs (144 atoms): 30 to 51 s each on one H100.", "HSE06 in our DFT code: both charges' relaxations, the points of both curves, and the searches for lower electronic states (144 atoms): 254 s on one H100.", "HSE06 relaxation of the perfect supercell, and band edges in the primitive cell, in our DFT code (144 atoms): 19 s on one H200.", "HSE06 electron–phonon couplings with the band edges in our DFT code (144 atoms): 162 s on one H100.", "DD-r²SCAN in our DFT code: both charges' relaxations, the points of both curves, and the searches for lower electronic states (144 atoms): 346 s on one H100.", "DD-r²SCAN relaxation of the perfect supercell, and band edges in the primitive cell, in our DFT code (144 atoms): 17 s on one H200.", "HISS in our DFT code: both charges' relaxations, the points of both curves, and the searches for lower electronic states (144 atoms): 299 s on one H100.", "HISS relaxation of the perfect supercell, and band edges in the primitive cell, in our DFT code (144 atoms): 49 s on one H200.", "r²SCAN in our DFT code: both charges' relaxations, the points of both curves, and the searches for lower electronic states (144 atoms): 1,614 s on 32 vCPUs (AMD EPYC 9755).", "r²SCAN relaxation of the perfect supercell, and band edges in the primitive cell, in our DFT code (144 atoms): 20 s on 32 vCPUs (AMD EPYC)."]}